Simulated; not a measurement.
{"formula": "Pt2Ag3Au3", "space_group": "Pmmm", "property": "band gap", "method": {"name": "HSE06, without phonons or spin–orbit coupling", "program": "dft", "known_error": "In our tests HSE06 closed several narrow gaps, of up to 0.3 eV, and an optical one of 0.75 eV. A zero can also be false where the real crystal has a lower symmetry."}, "structure": {"cell": {"a": 4.742, "b": 4.76, "c": 5.965}, "sites": [["Pt", "2q", 0, 0, 0.2515], ["Ag", "1e", 0, 0.5, 0], ["Ag", "2t", 0.5, 0.5, 0.2489], ["Au", "1b", 0.5, 0, 0], ["Au", "1d", 0.5, 0, 0.5], ["Au", "1g", 0, 0.5, 0.5]], "relaxed_in": "r²SCAN", "starting_structure": "a calculated one from the Alexandria database"}, "values": {"band_gap_eV": 0.0, "band_gap_with_spin_orbit_eV": null}, "ground_state": {"method": "r²SCAN", "program": "dft", "energy_above_hull_meV_per_atom": 42, "band_gap_eV": 0.0, "band_gap_with_spin_orbit_eV": 0.0, "magnetic_order": "none"}, "notes_on_the_results": {"notes": ["HSE06 with spin–orbit coupling wasn't run, since so plain a metal would have no gap with it either."]}, "run_times": {"this_property": ["HSE06 single point with band energies (8 atoms, 108 k-points, bands at 10 k-points): 36 s on 16 vCPUs (Intel Xeon)."]}}